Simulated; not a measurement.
{"formula": "Li6FeCl8", "space_group": "I4/mmm", "property": "magnetic ordering temperature, exchange couplings and magnons", "method": {"name": "r²SCAN+U (U = 2.5 eV on Fe) fit to collinear orders' energies, with a classical Monte Carlo", "program": "The DFT code and UppASD 6.0.2", "known_error": "On oxides and fluorides with a U it was mostly too low, and came within a quarter of the measured ordering temperature for 7 of 9 in our first test but only 1 of 11 in a second, where it gave 0.1 to 2 times the measured one, and it was far too high for a ferromagnetic iodide."}, "notes": ["These values belong to the calculated collinear order, which may well not be the real one, and another order would have others.", "The couplings are from the energies of collinear orders, with the relaxed crystal held. 11 runs were made, in cells of up to 60 atoms. The k-meshes have 12 to 24 points.", "The Curie–Weiss temperature is much rougher than an ordering temperature, and can have the wrong sign where couplings compete.", "A coupling's neighbours are the number of such pairs that an atom of its first site has, on average.", "With the same couplings, quantum spins S would have mean-field and Curie–Weiss temperatures (S + 1)/S times as large as these classical ones.", "With a U the couplings and magnons may still be too strong. Classical spins order too low, which can hide that in the temperature.", "The remaining notes are on the crystal's structure and ground state.", "In our tests on five chlorides and bromides, the gap in r²SCAN with a U was up to 1.5 eV too narrow.", "r²SCAN+U can choose the wrong magnetic order, or give one to a crystal that really has none.", "With a U, an order of the d orbitals can distort a crystal far more than it really does."], "caution": "Some of these results are doubtful; see the notes after them.", "values": {"neel_temperature_K": 1.1, "mean_field_temperature_K": 2.5, "curie_weiss_temperature_K": -6.3, "model_keeps_the_order": null, "magnon_bandwidth_meV": null, "mean_spins_with_what_they_induce_μB": {"Fe": 4.0}, "chief_couplings": [{"pair": "Fe–Fe", "distance_Å": 7.23, "neighbours": 2, "spins": "opposed", "J_meV": -0.16}, {"pair": "Fe–Fe", "distance_Å": 7.26, "neighbours": 10, "spins": "60% opposed", "J_meV": {"from": -0.16, "to": -0.12}}]}, "structure": {"cell": {"a": 7.243, "c": 10.289}, "sites": [["Li", "4c", 0, 0.5, 0], ["Li", "8f", 0.25, 0.25, 0.25], ["Fe", "2a", 0, 0, 0], ["Cl", "4d", 0, 0.5, 0.25], ["Cl", "4e", 0, 0, 0.2433], ["Cl", "8h", 0.242, 0.242, 0]], "relaxed_in": "r²SCAN+U (U = 2.5 eV on Fe)", "starting_structure": "a calculated one from the Materials Project"}, "ground_state": {"method": "r²SCAN+U", "program": "dft", "energy_above_hull_meV_per_atom": 2, "magnetic_order": "antiferromagnetic"}, "notes_on_the_results": {"notes": ["They are fitted to E = −Σ J e·e over pairs of unit vectors, so a positive J favours parallel spins. There are 3 couplings, out to 7.3 Å, which take in those of longer bonds. The fit misses the energies by 0.00 meV per spin, where those energies span 1.1 meV per spin.", "All of one atom's couplings add up to: Fe +0.65 meV. In such a sum each counts as positive where it favours this order. In the model, parallel spins lie 1.1 meV per spin above this order, with the structure held.", "Cooled in UppASD, the model ends in another collinear order, under 0.01 meV per spin below this order. That gain is 0.5% of the cooled state's energy. In that state the Fe–Fe pairs at 7.26 Å that are opposed in this order have a mean cosine of +0.33, and the Fe–Fe pairs at 7.26 Å that are parallel in this order have a mean cosine of −1.00. The gain is under twice what the fit misses its own energies by, so it doesn't show which state is really lower.", "In a classical Monte Carlo (UppASD) the cooled state orders at 1.1 K, against 2.5 K in mean field. That state isn't the collinear order that was calculated, but is nearly level with it and has no net moment either, so its temperatures are taken for the crystal's. In one direction its order has next to no stiffness, since its layers or chains are hardly coupled or since couplings cancel, and a lone layer or chain of such spins never quite orders. So the Monte Carlo's figure is only an estimate: the temperature at which the order spreads across the finite sample that was simulated, or across one of its layers. Whether and where the real crystal orders would depend on its anisotropy and on quantum fluctuations, which are left out. Couplings that oppose this order cancel 43% of those that favour it. The Monte Carlo's figure is sensitive to errors in that share.", "The remaining notes are on the crystal's structure and ground state.", "The crystal's structure is within 0.1 Å of space group Fm-3m.", "The crystal's relaxation began in space group Fm-3m with 15 atoms in the primitive cell, and didn't keep that symmetry.", "The spins lie 7.2 Å or more apart and hardly couple, so they would be paramagnetic at all but the lowest temperatures."]}, "run_times": {"this_property": ["r²SCAN+U single point, 11 runs (spin-polarised): from 12 s (30 atoms, 24 k-points) to 64 s (60 atoms, 16 k-points) on 16 vCPUs (AMD EPYC), summing to 7.6 min.", "UppASD, classical Heisenberg Monte Carlo temperature scan with the model's ground state (2 spins and 12 couplings per cell, supercells of some thousands of spins): 36 s on 16 vCPUs (AMD EPYC).", "Together these used 2.2 vCPU-hours."]}}